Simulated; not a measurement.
{"formula": "Ba5Ru2O9Cl2", "space_group": "P6_3/mmc", "property": "band gap and magnetic moments under pressure", "method": {"name": "r²SCAN, from cells of slightly less and more volume with the shape and atoms relaxed, at 0 K", "program": "dft", "known_error": "In our tests of r²SCAN on nine mostly stiff crystals without moments, the gap's dE/d ln V was on average 1.0 eV from the measured one and its dE/dP 7 meV per GPa, though a soft crystal's error per GPa can be many times that, and those tests say nothing of a magnet's slopes."}, "notes": ["The remaining notes are on the crystal's structure and ground state.", "A non-collinear magnetic order, of which none was calculated, may be lower.", "r²SCAN can choose the wrong magnetic order, or give one to a crystal that really has none."], "caution": "Some of these results are doubtful; see the notes after them.", "structure": {"cell": {"a": 5.833, "c": 25.083}, "sites": [["Ba", "2c", "1/3", "2/3", 0.25], ["Ba", "4f", "1/3", "2/3", 0.0828], ["Ba", "4f", "1/3", "2/3", 0.6709], ["Ru", "4e", 0, 0, 0.1941], ["O", "6h", 0.8491, 0.6982, 0.25], ["O", "12k", 0.1599, 0.3198, 0.1562], ["Cl", "4f", "1/3", "2/3", 0.5458]], "relaxed_in": "r²SCAN", "starting_structure": "a measured one from the Crystallography Open Database"}, "values": {"gap_slope_with_pressure_meV_per_GPa": -11.8, "gap_slope_with_log_volume_eV": 0.67, "least_direct_gap_slope_with_log_volume_eV": 0.64, "log_moment_slope_with_log_volume": 0.12, "hydrostatic_bulk_modulus_GPa": 56.4}, "ground_state": {"method": "r²SCAN", "program": "dft", "energy_above_hull_meV_per_atom": 0, "band_gap_eV": 1.51, "magnetic_order": "antiferromagnetic"}, "notes_on_the_results": {"notes": ["With 2% less and more volume (steps of 0.02 in ln V), and the shape and atoms relaxed, in the same magnetic order, the pressure changes by +1.20 and −1.06 GPa, which is a bulk modulus of 56.4 GPa. Each 1% of volume changes a by 0.32% and c by 0.36%.", "The r²SCAN gap changes by −14 meV when squeezed and by +13 meV when stretched, so dE/d ln V is 0.67 eV and dE/dP is −11.8 meV per GPa.", "The least direct gap changes by −13 meV when squeezed and by +12 meV when stretched, so its dE/d ln V is 0.64 eV and its dE/dP is −11.3 meV per GPa.", "The integral of the spin density's size, which is 0.32 μB per atom, changes by −0.25% when squeezed and by +0.23% when stretched, so d ln m/d ln V is 0.12.", "A slope of under 1 eV in the volume is within the method's error, so even its sign is unsure.", "The remaining notes are on the crystal's structure and ground state.", "Without a U, the gap in r²SCAN of a compound with moments on an open d shell can be several times too narrow.", "The ground state leaves out spin–orbit coupling, which is strong on Ru, and can change or remove the moments, and with them the order and any gap."]}, "run_times": {"this_property": ["r²SCAN relaxation in a fixed cell, 8 runs (72 atoms, 30 k-points, spin-polarised): from 92 s (2 steps) to 2.9 min (5 steps) on 16 vCPUs (AMD EPYC), summing to 18 min.", "r²SCAN single point with band energies, 3 runs (72 atoms, 30 k-points, bands at 33 k-points, spin-polarised): 2.5 to 2.7 min each on 16 vCPUs (AMD EPYC), summing to 7.8 min.", "Together these used 6.8 vCPU-hours."]}}